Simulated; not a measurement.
{"formula": "Ba2MgBiSb", "space_group": "Cmc2_1", "property": "point defect", "of": {"defect": "O on Bi's site"}, "method": {"name": "r²SCAN+rVV10 supercell at one k-point, searched from several starting structures in PBEsol, corrected for its size, and set against HSE06's band edges", "program": "VASP 6.6.1, with our DFT code for the band edges and the permittivity, and pydefect 0.10.1 for the correction"}, "notes": ["Charges from +1 to −3 were calculated, in a supercell of 50 atoms whose images lie 12.8 Å apart. There, at one mean-value k-point, away from Γ, VASP relaxed 20 defect structures with PBEsol, and then, with r²SCAN+rVV10, the best at each charge that the defect held. A relaxation stops, often at its first step in the second functional, once it is predicted to gain under 4 meV more in the first or 8 meV in the second, and that gain is counted. One that runs out of steps may have up to 50 meV left. The size correction (after Kumagai and Oba) uses a static permittivity of 15.3 to 15.9 by axis.", "O₂ is taken as no richer than at 1000 K and 1 bar, and all else is at 0 K.", "The remaining notes are on the crystal's structure and ground state.", "The ground state's two gaps alone don't show whether spin–orbit coupling has inverted the bands.", "Without spin–orbit coupling, the gap in r²SCAN+rVV10 of a compound of Pb, Bi or Po can be far wider than the real one, as it is in PbTe and Bi₂Te₃.", "With spin–orbit coupling a gap in r²SCAN+rVV10 is usually too narrow, unless the bands are inverted, so it needn't be nearer the real one than the gap without."], "caution": "Some of these results are doubtful; see the notes after them.", "structure": {"cell": {"a": 4.957, "b": 18.597, "c": 8.423}, "sites": [["Ba", "4a", 0, 0.033, 0], ["Ba", "4a", 0, 0.2022, 0.3171], ["Mg", "4a", 0, 0.4085, 0.145], ["Bi", "4a", 0, 0.1693, 0.7258], ["Sb", "4a", 0, 0.44, 0.7946]], "relaxed_in": "r²SCAN+rVV10", "starting_structure": "a calculated one from the Open Quantum Materials Database"}, "values": {"host_band_gap_eV": 1.19, "stable_charges": [1, 0], "transition_levels": [{"charges": "+1/0", "above_valence_band_eV": 0.89, "below_conduction_band_eV": 0.31}], "formation_energy_with_fermi_level_at_valence_band_top_eV": {"+1": 1.64, "0": 2.52, "-1": 3.83, "-2": 5.09, "-3": 6.94}, "formation_energy_with_fermi_level_in_mid_gap_eV": 2.24, "growth_for_these_energies": {"favours_the_defect": "most", "chemical_potentials_from_elements_at_0_K_eV": {"O": -6.05, "Bi": -1.79}, "in_equilibrium_with": ["the phases into which the crystal would decompose, in its place", "elemental Mg", "solid Ba₂MgBi₂ (structure by analogy)", "solid Ba₅Bi₃ from the Materials Project", "solid MgO from the Materials Project"]}, "unpaired_electrons": {"+1": 0, "0": 1}, "capture_of_a_carrier": {"charge_before": 0, "captures": "hole", "zero_phonon_line_eV": 0.89, "relaxation_energy_eV": 0.33, "mean_phonon_energy_meV": 26, "huang_rhys_factor": 13.0, "classical_barrier_to_nonradiative_capture_eV": 0.23, "emission_peak_if_radiative_eV": 0.55, "emission_width_at_300_K_eV": 0.32}}, "ground_state": {"method": "r²SCAN+rVV10", "program": "our DFT code", "energy_above_hull_meV_per_atom": 5, "magnetic_order": "none"}, "notes_on_the_results": {"notes": ["Aligned by the mean electrostatic potential, HSE06's valence-band top lies 0.17 eV below r²SCAN+rVV10's, and its conduction-band bottom 0.10 eV above r²SCAN+rVV10's, whose gap is 0.92 eV with the supercell's settings. These values leave out spin–orbit coupling, which narrows the ground state's gap by 0.30 eV. Unless it is said below, a deep level stays put while those edges move, so its depth changes by that edge's shift.", "No negative state was found to be stable in the gap (though the crossing (0/−1) lies only 0.11 eV inside the conduction band).", "At a charge of +1, it has 2 Mg at 2.05 Å and 2 Ba at 2.85 to 2.89 Å, where Bi had 2 Mg at 2.95 Å and 4 Ba at 3.43 to 3.53 Å (of which 2 Ba are now 4.76 to 4.81 Å away), and lies 1.4 Å off the site. At a charge of 0, with one unpaired electron and 52% of the atoms' spin on one O and three Ba, it has 2 Mg at 2.01 to 2.05 Å and 3 Ba at 2.83 to 2.92 Å, where Bi had 2 Mg at 2.95 Å and 4 Ba at 3.43 to 3.53 Å (of which 2 Ba are now 4.80 to 4.94 Å away), and lies 1.6 Å off the site.", "At a charge of −1 it or the atoms near it can rearrange, but the best such structure that was found misses being stable by 0.11 eV where it comes nearest: it has 4 Ba at 2.55 to 2.62 Å, where Bi had 2 Mg at 2.95 Å and 4 Ba at 3.43 to 3.53 Å (of which 1 Ba is now 5.82 Å away and 2 Mg are now 4.44 to 4.49 Å away), and lies 2.3 Å off the site, and 3 Ba atoms have moved 0.7 to 0.8 Å towards the defect's site.", "These energies put the crystal 5 meV per atom above its competing phases of other formulas, which is within the functional's error, so it is taken as level with them, which narrows the chemical potentials' range or fixes them.", "At a charge of 0 the defect can capture a hole from the valence-band top, which frees 0.89 eV. The atoms then move, by 4.8 amu^½ Å in mass-weighted distance, and give 0.33 eV to phonons, so the emission peaks at 0.55 eV. Of that relaxation, 0.07 eV is the correction for the cell's size, mostly for the ions' polarisation beyond it. The motion and its forces are only those within the cell. By the forces that set off that motion, the phonons' mean energy is 26 meV, and so the Huang–Rhys factor is 13. That makes the band 0.22 eV wide at half its height in the cold, and 0.32 eV at 300 K. The two states' parabolas cross 0.23 eV up, which is the classical barrier to capture without light. Any error in HSE06's gap passes into these energies. Stiff modes rule the phonons' mean energy, so the Huang–Rhys factor is a lower bound. In our tests in GaN, this method's emission peaks were 0.15 to 0.9 eV too low.", "At a charge of −3, where it isn't stable, the last carriers may be the band's own, which only so small a cell holds near the defect. Only the nearest neighbours are listed, so longer bonds may be left out.", "Another form of this crystal is 1 meV per atom lower, so this one may be unstable to a distortion that this supercell can't hold."], "on_the_method": {"known_error": "Twenty donors' levels were 0.15 eV from measured ones on average, but the seven deeper than 0.1 eV were 0.4 off and the worst 1.4; formation energies were 0.5 eV off for Schottky and Frenkel pairs, nearly all in halides, and a like calculation of neutral oxygen vacancies was 0.8 eV off."}}, "run_times": {"this_property": ["Our DFT code, r²SCAN single point, 2 runs (10 atoms): 15 s (24 k-points) and 37 s (144 k-points) on 4 vCPUs (AMD EPYC).", "Our DFT code, r²SCAN single point with band energies, 2 runs (10 atoms, 24 k-points): 18 s (bands at 9 k-points) and 37 s (bands at 47 k-points) on 4 vCPUs (AMD EPYC).", "Our DFT code, HSE06 single point with band energies (10 atoms, 48 k-points, bands at 2 k-points): 1.8 min on 32 vCPUs (AMD EPYC).", "Our DFT code, r²SCAN single point with band energies (10 atoms, 48 k-points, bands at 4 k-points): 18 s on 4 vCPUs (AMD EPYC).", "Our DFT code, r²SCAN DFPT Γ-point phonons, permittivity and Born charges with their ground state (10 atoms, 60 k-points, 225-point k-mesh for the density and further k-points of its own for the field's response): 2.5 min on 16 vCPUs (AMD EPYC).", "pydefect, finite-size charge corrections, 23 runs: 2 to 3 s each on 4 vCPUs (AMD EPYC), summing to 49 s.", "Its runs, timed or not, include those on the perfect crystal, and any on an element, but not those behind its hull of competing phases."]}}